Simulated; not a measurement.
{"material": "amorphous Sc₂Ti₂O₇ on GaN", "family": "amorphous insulators on GaN and silicon carbide", "design": {"channel": "GaN", "host": "Ti", "guest": "Sc", "share": 0.5, "nitrogen": 0}, "what": "one periodic stack of amorphous Sc₂Ti₂O₇ and GaN(0001), with two interfaces", "formula": "Ga120Sc20Ti20H18N120O79", "method": "Quenched from the melt with the learned potential PET-MAD, and partly relaxed in r²SCAN with the channel's inner planes held. The barriers use this stack's line-up, HSE06 edges for the channel, and dielectric-dependent PBE0 edges for the vibrating glass. The channel is two mirrored halves, whose backs are capped with hydrogen and face each other across a gap.", "check_against_measurements": {"summary": "Barriers for holes were compared with 18 photoemission values from three groups, mostly of simple oxides on GaN. A change of insulator within one group's values was 0.63 eV off, against 1.03 eV for predicting no change, but among the metal oxides alone it was hardly better than predicting no change. Barriers for electrons failed the same check (1.6 eV off, no better than no change), and oxynitrides, the interface's own dipole and the other properties are unchecked.", "properties": {"barrier for holes": {"bar": "missed, with an error in a change of 0.63 eV, where 0.5 was allowed and predicting no change gives 1.03", "least_change_taken_as_resolved": "0.65 eV"}}, "failed": {"barrier for electrons": "an error in a change of 1.63 eV, against a bar of 0.50 and 1.60 for predicting no change"}}, "known_limit": "Against 12 measured cases on GaN and SiC, ten of this method's conduction edges were within about 0.8 eV, as often high as low. MgO's was about 3 eV too low, and that of an oxide of Al and Ti 1.5 eV too high. So a change in the barrier for electrons between insulators was no better than predicting none.", "caveats": ["By our own rule, a cell is partly crystallised if its cations' strongest Bragg peak is over half a perfect crystal's. Glassy ones have 0.15 to 0.4 of it, and some lie between.", "The hybrid's gaps of these glasses can miss those of real films by about 2 eV either way. Silica's is 9.9 eV against a measured 8.9 (Afanas'ev and Stesmans, 2000), and MgO's barriers on GaN are 2.3 eV for holes and 0.1 for electrons, against a measured 1.2 and 2.8 (Supardan and colleagues, 2019)."], "against_photoemission": "This very pair wasn't compared. In the check's TiO₂ on GaN, the insulator's conduction edge over the channel's valence edge is 0.53 eV above one group's measured value, and the barrier for holes is 0.34 eV above one group's measured value. This design may miss by another amount.", "quench_ps": 13.8, "partly_crystallised": false, "strongest_bragg_peak_of_the_cations": 0.217, "barriers_ev": {"electrons": 0.881, "holes": 1.05}, "r2scan_gap_at_one_k_point_ev": 2.387, "largest_force_left_ev_angstrom": 0.085, "structure_from_learned_potential": {"lattice_angstrom": [[9.567, 5.524, 0.0], [-9.567, 5.524, 0.0], [0.0, 0.0, 46.012]], "sites_fractional": [["Ga", 0.9973, 0.4964, 0.6092], ["Ga", 0.1684, 0.8355, 0.6099], ["Ga", 0.9978, 0.9974, 0.6089], ["Ga", 0.1656, 0.3291, 0.6084], ["Ga", 0.3322, 0.6606, 0.6116], ["Ga", 0.3341, 0.1654, 0.6094], ["Ga", 0.5001, 0.497, 0.609], ["Ga", 0.6615, 0.8243, 0.6136], ["Ga", 0.5, 0.9966, 0.6088], ["Ga", 0.6629, 0.3318, 0.6096], ["Ga", 0.8334, 0.6637, 0.6087], ["Ga", 0.8313, 0.1615, 0.61], ["N", 0.1669, 0.6656, 0.5975], ["N", 0.3341, 0.9992, 0.5952], ["N", 0.1668, 0.1637, 0.5956], ["N", 0.3322, 0.497, 0.5957], ["N", 0.4971, 0.8272, 0.5969], ["N", 0.498, 0.3307, 0.5948], ["N", 0.6667, 0.6637, 0.596], ["N", 0.8265, 0.9915, 0.5965], ["N", 0.6667, 0.1657, 0.5966], ["N", 0.8324, 0.4956, 0.5954], ["N", 0.0012, 0.8325, 0.5954], ["N", 0.9977, 0.3299, 0.5955], ["Ga", 0.1673, 0.6669, 0.554], ["Ga", 0.3334, 0.0001, 0.5532], ["Ga", 0.167, 0.1662, 0.5532], ["Ga", 0.3334, 0.5, 0.5534], ["Ga", 0.5, 0.8319, 0.5541], ["Ga", 0.4998, 0.3331, 0.553], ["Ga", 0.6667, 0.667, 0.5537], ["Ga", 0.8315, 0.998, 0.554], ["Ga", 0.667, 0.1669, 0.5537], ["Ga", 0.8331, 0.4993, 0.5532], ["Ga", 0.0004, 0.8334, 0.5533], ["Ga", 0.9994, 0.3327, 0.5532], ["N", 0.0, 0.5, 0.5394], ["N", 0.1667, 0.8333, 0.5394], ["N", 0.0, 0.0, 0.5394], ["N", 0.1667, 0.3333, 0.5394], ["N", 0.3333, 0.6667, 0.5394], ["N", 0.3333, 0.1667, 0.5394], ["N", 0.5, 0.5, 0.5394], ["N", 0.6667, 0.8333, 0.5394], ["N", 0.5, 0.0, 0.5394], ["N", 0.6667, 0.3333, 0.5394], ["N", 0.8333, 0.6667, 0.5394], ["N", 0.8333, 0.1667, 0.5394], ["Ga", 0.0, 0.5, 0.4969], ["Ga", 0.1667, 0.8333, 0.4969], ["Ga", 0.0, 0.0, 0.4969], ["Ga", 0.1667, 0.3333, 0.4969], ["Ga", 0.3333, 0.6667, 0.4969], ["Ga", 0.3333, 0.1667, 0.4969], ["Ga", 0.5, 0.5, 0.4969], ["Ga", 0.6667, 0.8333, 0.4969], ["Ga", 0.5, 0.0, 0.4969], ["Ga", 0.6667, 0.3333, 0.4969], ["Ga", 0.8333, 0.6667, 0.4969], ["Ga", 0.8333, 0.1667, 0.4969], ["N", 0.1667, 0.6667, 0.483], ["N", 0.3333, 1.0, 0.483], ["N", 0.1667, 0.1667, 0.483], ["N", 0.3333, 0.5, 0.483], ["N", 0.5, 0.8333, 0.483], ["N", 0.5, 0.3333, 0.483], ["N", 0.6667, 0.6667, 0.483], ["N", 0.8333, 1.0, 0.483], ["N", 0.6667, 0.1667, 0.483], ["N", 0.8333, 0.5, 0.483], ["N", 0.0, 0.8333, 0.483], ["N", 1.0, 0.3333, 0.483], ["Ga", 0.1667, 0.6667, 0.4405], ["Ga", 0.3333, 1.0, 0.4405], ["Ga", 0.1667, 0.1667, 0.4405], ["Ga", 0.3333, 0.5, 0.4405], ["Ga", 0.5, 0.8333, 0.4405], ["Ga", 0.5, 0.3333, 0.4405], ["Ga", 0.6667, 0.6667, 0.4405], ["Ga", 0.8333, 1.0, 0.4405], ["Ga", 0.6667, 0.1667, 0.4405], ["Ga", 0.8333, 0.5, 0.4405], ["Ga", 0.0, 0.8333, 0.4405], ["Ga", 1.0, 0.3333, 0.4405], ["N", 0.0, 0.5, 0.4265], ["N", 0.1667, 0.8333, 0.4265], ["N", 0.0, 0.0, 0.4265], ["N", 0.1667, 0.3333, 0.4265], ["N", 0.3333, 0.6667, 0.4265], ["N", 0.3333, 0.1667, 0.4265], ["N", 0.5, 0.5, 0.4265], ["N", 0.6667, 0.8333, 0.4265], ["N", 0.5, 0.0, 0.4265], ["N", 0.6667, 0.3333, 0.4265], ["N", 0.8333, 0.6667, 0.4265], ["N", 0.8333, 0.1667, 0.4265], ["Ga", 0.0, 0.5, 0.384], ["Ga", 0.1667, 0.8333, 0.384], ["Ga", 0.0, 0.0, 0.384], ["Ga", 0.1667, 0.3333, 0.384], ["Ga", 0.3333, 0.6667, 0.384], ["Ga", 0.3333, 0.1667, 0.384], ["Ga", 0.5, 0.5, 0.384], ["Ga", 0.6667, 0.8333, 0.384], ["Ga", 0.5, 0.0, 0.384], ["Ga", 0.6667, 0.3333, 0.384], ["Ga", 0.8333, 0.6667, 0.384], ["Ga", 0.8333, 0.1667, 0.384], ["N", 0.1667, 0.6667, 0.3701], ["N", 0.3333, 1.0, 0.3701], ["N", 0.1667, 0.1667, 0.3701], ["N", 0.3333, 0.5, 0.3701], ["N", 0.5, 0.8333, 0.3701], ["N", 0.5, 0.3333, 0.3701], ["N", 0.6667, 0.6667, 0.3701], ["N", 0.8333, 1.0, 0.3701], ["N", 0.6667, 0.1667, 0.3701], ["N", 0.8333, 0.5, 0.3701], ["N", 0.0, 0.8333, 0.3701], ["N", 1.0, 0.3333, 0.3701], ["H", 0.3333, 1.0, 0.3479], ["H", 0.1667, 0.1667, 0.3479], ["H", 0.3333, 0.5, 0.3479], ["H", 0.5, 0.8333, 0.3479], ["H", 0.6667, 0.6667, 0.3479], ["H", 0.6667, 0.1667, 0.3479], ["H", 0.8333, 0.5, 0.3479], ["H", 0.0, 0.8333, 0.3479], ["H", 1.0, 0.3333, 0.3479], ["Ga", 0.9985, 0.5024, 0.0011], ["Ga", 0.1649, 0.8345, 0.003], ["Ga", 0.0009, 0.9966, 0.0007], ["Ga", 0.1607, 0.3334, 0.0007], ["Ga", 0.3319, 0.6667, 0.001], ["Ga", 0.3296, 0.174, 0.9964], ["Ga", 0.4994, 0.5017, 0.0007], ["Ga", 0.665, 0.8332, 0.9981], ["Ga", 0.4988, 0.0043, 0.9986], ["Ga", 0.6672, 0.3359, 0.9997], ["Ga", 0.8356, 0.6707, 0.0004], ["Ga", 0.829, 0.1678, 0.0006], ["N", 0.1664, 0.6661, 0.0148], ["N", 0.3336, 0.008, 0.0127], ["N", 0.1641, 0.1685, 0.0139], ["N", 0.3297, 0.4988, 0.014], ["N", 0.4997, 0.8372, 0.0133], ["N", 0.499, 0.3341, 0.013], ["N", 0.6674, 0.6691, 0.0137], ["N", 0.8319, 0.0003, 0.0122], ["N", 0.6632, 0.1675, 0.0139], ["N", 0.8315, 0.5019, 0.0143], ["N", 0.9984, 0.8324, 0.016], ["N", 0.9951, 0.3335, 0.0148], ["Ga", 0.1667, 0.6661, 0.057], ["Ga", 0.3345, 0.0026, 0.0557], ["Ga", 0.1672, 0.1669, 0.0561], ["Ga", 0.3328, 0.4996, 0.0565], ["Ga", 0.5006, 0.8345, 0.0559], ["Ga", 0.4994, 0.3327, 0.0557], ["Ga", 0.6671, 0.6673, 0.0561], ["Ga", 0.833, 0.9997, 0.0557], ["Ga", 0.666, 0.1668, 0.0563], ["Ga", 0.8329, 0.5002, 0.0565], ["Ga", 0.9994, 0.833, 0.0574], ["Ga", 0.9995, 0.3333, 0.0568], ["N", 0.0, 0.5, 0.0704], ["N", 0.1667, 0.8333, 0.0704], ["N", 0.0, 0.0, 0.0704], ["N", 0.1667, 0.3333, 0.0704], ["N", 0.3333, 0.6667, 0.0704], ["N", 0.3333, 0.1667, 0.0704], ["N", 0.5, 0.5, 0.0704], ["N", 0.6667, 0.8333, 0.0704], ["N", 0.5, 0.0, 0.0704], ["N", 0.6667, 0.3333, 0.0704], ["N", 0.8333, 0.6667, 0.0704], ["N", 0.8333, 0.1667, 0.0704], ["Ga", 0.0, 0.5, 0.1129], ["Ga", 0.1667, 0.8333, 0.1129], ["Ga", 0.0, 0.0, 0.1129], ["Ga", 0.1667, 0.3333, 0.1129], ["Ga", 0.3333, 0.6667, 0.1129], ["Ga", 0.3333, 0.1667, 0.1129], ["Ga", 0.5, 0.5, 0.1129], ["Ga", 0.6667, 0.8333, 0.1129], ["Ga", 0.5, 0.0, 0.1129], ["Ga", 0.6667, 0.3333, 0.1129], ["Ga", 0.8333, 0.6667, 0.1129], ["Ga", 0.8333, 0.1667, 0.1129], ["N", 0.1667, 0.6667, 0.1268], ["N", 0.3333, 1.0, 0.1268], ["N", 0.1667, 0.1667, 0.1268], ["N", 0.3333, 0.5, 0.1268], ["N", 0.5, 0.8333, 0.1268], ["N", 0.5, 0.3333, 0.1268], ["N", 0.6667, 0.6667, 0.1268], ["N", 0.8333, 1.0, 0.1268], ["N", 0.6667, 0.1667, 0.1268], ["N", 0.8333, 0.5, 0.1268], ["N", 0.0, 0.8333, 0.1268], ["N", 1.0, 0.3333, 0.1268], ["Ga", 0.1667, 0.6667, 0.1693], ["Ga", 0.3333, 1.0, 0.1693], ["Ga", 0.1667, 0.1667, 0.1693], ["Ga", 0.3333, 0.5, 0.1693], ["Ga", 0.5, 0.8333, 0.1693], ["Ga", 0.5, 0.3333, 0.1693], ["Ga", 0.6667, 0.6667, 0.1693], ["Ga", 0.8333, 1.0, 0.1693], ["Ga", 0.6667, 0.1667, 0.1693], ["Ga", 0.8333, 0.5, 0.1693], ["Ga", 0.0, 0.8333, 0.1693], ["Ga", 1.0, 0.3333, 0.1693], ["N", 0.0, 0.5, 0.1832], ["N", 0.1667, 0.8333, 0.1832], ["N", 0.0, 0.0, 0.1832], ["N", 0.1667, 0.3333, 0.1832], ["N", 0.3333, 0.6667, 0.1832], ["N", 0.3333, 0.1667, 0.1832], ["N", 0.5, 0.5, 0.1832], ["N", 0.6667, 0.8333, 0.1832], ["N", 0.5, 0.0, 0.1832], ["N", 0.6667, 0.3333, 0.1832], ["N", 0.8333, 0.6667, 0.1832], ["N", 0.8333, 0.1667, 0.1832], ["Ga", 0.0, 0.5, 0.2258], ["Ga", 0.1667, 0.8333, 0.2258], ["Ga", 0.0, 0.0, 0.2258], ["Ga", 0.1667, 0.3333, 0.2258], ["Ga", 0.3333, 0.6667, 0.2258], ["Ga", 0.3333, 0.1667, 0.2258], ["Ga", 0.5, 0.5, 0.2258], ["Ga", 0.6667, 0.8333, 0.2258], ["Ga", 0.5, 0.0, 0.2258], ["Ga", 0.6667, 0.3333, 0.2258], ["Ga", 0.8333, 0.6667, 0.2258], ["Ga", 0.8333, 0.1667, 0.2258], ["N", 0.1667, 0.6667, 0.2397], ["N", 0.3333, 1.0, 0.2397], ["N", 0.1667, 0.1667, 0.2397], ["N", 0.3333, 0.5, 0.2397], ["N", 0.5, 0.8333, 0.2397], ["N", 0.5, 0.3333, 0.2397], ["N", 0.6667, 0.6667, 0.2397], ["N", 0.8333, 1.0, 0.2397], ["N", 0.6667, 0.1667, 0.2397], ["N", 0.8333, 0.5, 0.2397], ["N", 0.0, 0.8333, 0.2397], ["N", 1.0, 0.3333, 0.2397], ["H", 0.3333, 1.0, 0.2619], ["H", 0.1667, 0.1667, 0.2619], ["H", 0.3333, 0.5, 0.2619], ["H", 0.5, 0.8333, 0.2619], ["H", 0.6667, 0.6667, 0.2619], ["H", 0.6667, 0.1667, 0.2619], ["H", 0.8333, 0.5, 0.2619], ["H", 0.0, 0.8333, 0.2619], ["H", 1.0, 0.3333, 0.2619], ["O", 0.8676, 0.415, 0.7128], ["O", 0.9608, 0.8231, 0.7543], ["O", 0.1734, 0.1184, 0.748], ["Sc", 0.4821, 0.6378, 0.6771], ["O", 0.868, 0.6792, 0.9604], ["O", 0.2977, 0.6734, 0.7755], ["Ti", 0.4956, 0.3404, 0.6714], ["Sc", 0.9967, 0.0179, 0.8332], ["O", 0.0345, 0.3105, 0.6955], ["Ti", 0.5579, 0.4746, 0.7343], ["Ti", 0.1368, 0.467, 0.6683], ["O", 0.6778, 0.3475, 0.9591], ["Sc", 0.4686, 0.3777, 0.927], ["Sc", 0.8768, 0.6044, 0.7414], ["O", 0.4688, 0.1545, 0.7543], ["O", 0.9304, 0.1188, 0.8046], ["O", 0.5497, 0.6983, 0.791], ["Sc", 0.125, 0.1557, 0.9373], ["Ti", 0.6267, 0.2573, 0.7265], ["Ti", 0.8785, 0.1372, 0.8805], ["O", 0.3619, 0.171, 0.6499], ["O", 0.4861, 0.9838, 0.8221], ["O", 0.2302, 0.3069, 0.8047], ["Sc", 0.4875, 0.5157, 0.809], ["O", 0.2744, 0.2701, 0.9007], ["Sc", 0.3627, 0.615, 0.8785], ["O", 0.2242, 0.8821, 0.9142], ["O", 0.3253, 0.8916, 0.703], ["O", 0.618, 0.7732, 0.6516], ["O", 0.9737, 0.6635, 0.913], ["O", 0.4845, 0.9887, 0.6489], ["Ti", 0.5487, 0.1086, 0.7895], ["O", 0.1869, 0.786, 0.8126], ["Sc", 0.2887, 0.0705, 0.8956], ["O", 0.9239, 0.6731, 0.7011], ["O", 0.0592, 0.5764, 0.7504], ["O", 0.4336, 0.1751, 0.8087], ["O", 0.6444, 0.4154, 0.6998], ["O", 0.4407, 0.4439, 0.7021], ["O", 0.9991, 0.4884, 0.6509], ["O", 0.9432, 0.6333, 0.7896], ["O", 0.6667, 0.5422, 0.8219], ["O", 0.3655, 0.4591, 0.8504], ["O", 0.8129, 0.1903, 0.9598], ["Ti", 0.2322, 0.2847, 0.8622], ["Ti", 0.0153, 0.4119, 0.7265], ["Sc", 0.2901, 0.024, 0.7285], ["O", 0.2233, 0.8708, 0.759], ["O", 0.6864, 0.4163, 0.7509], ["O", 0.7098, 0.1615, 0.7324], ["Ti", 0.8147, 0.5206, 0.9375], ["O", 0.0035, 0.2976, 0.7598], ["Sc", 0.3411, 0.8392, 0.9387], ["O", 0.0775, 0.4638, 0.8111], ["O", 0.6459, 0.8079, 0.9582], ["O", 0.5003, 0.0142, 0.9575], ["O", 0.1591, 0.558, 0.8864], ["O", 0.6782, 0.4988, 0.916], ["O", 0.4917, 0.5174, 0.9609], ["O", 0.9261, 0.0362, 0.7016], ["Sc", 0.6304, 0.1788, 0.9306], ["Ti", 0.3601, 0.0017, 0.6691], ["O", 0.6554, 0.3586, 0.6493], ["O", 0.8397, 0.1435, 0.6498], ["Ti", 0.9997, 0.9914, 0.733], ["O", 0.4503, 0.4158, 0.7687], ["O", 0.4838, 0.4754, 0.649], ["O", 0.6822, 0.6524, 0.7372], ["O", 0.4475, 0.7962, 0.9067], ["Sc", 0.2935, 0.7308, 0.7304], ["O", 0.2102, 0.1081, 0.8541], ["Ti", 0.4942, 0.669, 0.941], ["O", 0.1529, 0.0168, 0.8019], ["Ti", 0.0809, 0.8467, 0.7844], ["O", 0.8573, 0.9834, 0.8661], ["O", 0.977, 0.1937, 0.9142], ["O", 0.1702, 0.822, 0.9637], ["Ti", 0.851, 0.6277, 0.8249], ["O", 0.1128, 0.3154, 0.961], ["O", 0.3456, 0.6745, 0.9603], ["Sc", 0.7958, 0.1113, 0.7664], ["O", 0.0838, 0.9901, 0.9109], ["O", 0.3082, 0.6081, 0.6522], ["O", 0.9166, 0.5591, 0.8536], ["O", 0.3167, 0.2169, 0.9576], ["O", 0.4562, 0.5563, 0.9085], ["Ti", 0.0579, 0.8437, 0.9354], ["O", 0.5757, 0.9496, 0.7729], ["Sc", 0.6211, 0.7937, 0.751], ["Ti", 0.1232, 0.6179, 0.7902], ["O", 0.7242, 0.2145, 0.7939], ["O", 0.455, 0.7564, 0.8473], ["O", 0.1842, 0.8727, 0.6503], ["O", 0.0523, 0.2454, 0.8555], ["O", 0.109, 0.9556, 0.7057], ["Sc", 0.4507, 0.7997, 0.8041], ["O", 0.8207, 0.9554, 0.7518], ["O", 0.9294, 0.816, 0.8252], ["O", 0.1773, 0.5582, 0.705], ["O", 0.0022, 0.0048, 0.6491], ["O", 0.4715, 0.7296, 0.7193], ["Ti", 0.9919, 0.5439, 0.8875], ["O", 0.8743, 0.3856, 0.9113], ["O", 0.9838, 0.4848, 0.961], ["O", 0.6952, 0.0992, 0.8893], ["O", 0.8636, 0.6665, 0.6477], ["O", 0.3708, 0.9888, 0.8692], ["O", 0.1394, 0.3149, 0.6487], ["Sc", 0.3163, 0.2119, 0.7805], ["Ti", 0.9772, 0.1448, 0.6693], ["Sc", 0.5161, 0.938, 0.8695], ["O", 0.4522, 0.1644, 0.6984], ["Sc", 0.304, 0.9978, 0.8301], ["O", 0.0295, 0.9786, 0.9621], ["Ti", 0.0655, 0.2991, 0.7986], ["Sc", 0.0034, 0.8368, 0.6715], ["O", 0.4831, 0.2013, 0.9128], ["Ti", 0.9655, 0.3266, 0.9426], ["Sc", 0.8313, 0.5048, 0.6744]]}, "structure_after_r2scan": {"lattice_angstrom": [[9.567, 5.524, 0.0], [-9.567, 5.524, 0.0], [0.0, 0.0, 46.012]], "sites_fractional": [["Ga", 0.9994, 0.4974, 0.6094], ["Ga", 0.1682, 0.8369, 0.6106], ["Ga", 0.0001, 0.9997, 0.6073], ["Ga", 0.1666, 0.3293, 0.6083], ["Ga", 0.333, 0.6608, 0.6116], ["Ga", 0.3362, 0.1664, 0.6099], ["Ga", 0.5009, 0.4969, 0.6093], ["Ga", 0.6622, 0.8242, 0.6133], ["Ga", 0.4994, 0.9966, 0.6091], ["Ga", 0.6653, 0.3339, 0.6098], ["Ga", 0.8358, 0.6663, 0.609], ["Ga", 0.8319, 0.1611, 0.61], ["N", 0.1681, 0.6671, 0.5978], ["N", 0.3344, 0.9998, 0.5954], ["N", 0.1703, 0.1662, 0.5952], ["N", 0.3332, 0.4974, 0.5958], ["N", 0.4978, 0.8278, 0.597], ["N", 0.4999, 0.3314, 0.595], ["N", 0.6675, 0.6635, 0.596], ["N", 0.8271, 0.9923, 0.5962], ["N", 0.6671, 0.1661, 0.597], ["N", 0.8348, 0.4977, 0.5957], ["N", 0.0027, 0.8338, 0.5951], ["N", 0.9984, 0.3303, 0.5957], ["Ga", 0.1675, 0.6674, 0.5542], ["Ga", 0.3332, 0.0002, 0.5534], ["Ga", 0.168, 0.167, 0.553], ["Ga", 0.3337, 0.5001, 0.5535], ["Ga", 0.5, 0.8321, 0.5542], ["Ga", 0.4999, 0.3332, 0.5532], ["Ga", 0.6669, 0.6669, 0.5538], ["Ga", 0.8313, 0.9981, 0.5538], ["Ga", 0.6669, 0.1669, 0.5539], ["Ga", 0.8335, 0.4997, 0.5534], ["Ga", 0.0007, 0.8332, 0.5531], ["Ga", 0.9994, 0.3328, 0.5534], ["N", 0.0, 0.5, 0.5394], ["N", 0.1667, 0.8333, 0.5394], ["N", 0.0, 0.0, 0.5394], ["N", 0.1667, 0.3333, 0.5394], ["N", 0.3333, 0.6667, 0.5394], ["N", 0.3333, 0.1667, 0.5394], ["N", 0.5, 0.5, 0.5394], ["N", 0.6667, 0.8333, 0.5394], ["N", 0.5, 0.0, 0.5394], ["N", 0.6667, 0.3333, 0.5394], ["N", 0.8333, 0.6667, 0.5394], ["N", 0.8333, 0.1667, 0.5394], ["Ga", 0.0, 0.5, 0.4969], ["Ga", 0.1667, 0.8333, 0.4969], ["Ga", 0.0, 0.0, 0.4969], ["Ga", 0.1667, 0.3333, 0.4969], ["Ga", 0.3333, 0.6667, 0.4969], ["Ga", 0.3333, 0.1667, 0.4969], ["Ga", 0.5, 0.5, 0.4969], ["Ga", 0.6667, 0.8333, 0.4969], ["Ga", 0.5, 0.0, 0.4969], ["Ga", 0.6667, 0.3333, 0.4969], ["Ga", 0.8333, 0.6667, 0.4969], ["Ga", 0.8333, 0.1667, 0.4969], ["N", 0.1667, 0.6667, 0.483], ["N", 0.3333, 1.0, 0.483], ["N", 0.1667, 0.1667, 0.483], ["N", 0.3333, 0.5, 0.483], ["N", 0.5, 0.8333, 0.483], ["N", 0.5, 0.3333, 0.483], ["N", 0.6667, 0.6667, 0.483], ["N", 0.8333, 1.0, 0.483], ["N", 0.6667, 0.1667, 0.483], ["N", 0.8333, 0.5, 0.483], ["N", 0.0, 0.8333, 0.483], ["N", 1.0, 0.3333, 0.483], ["Ga", 0.1667, 0.6667, 0.4405], ["Ga", 0.3333, 1.0, 0.4405], ["Ga", 0.1667, 0.1667, 0.4405], ["Ga", 0.3333, 0.5, 0.4405], ["Ga", 0.5, 0.8333, 0.4405], ["Ga", 0.5, 0.3333, 0.4405], ["Ga", 0.6667, 0.6667, 0.4405], ["Ga", 0.8333, 1.0, 0.4405], ["Ga", 0.6667, 0.1667, 0.4405], ["Ga", 0.8333, 0.5, 0.4405], ["Ga", 0.0, 0.8333, 0.4405], ["Ga", 1.0, 0.3333, 0.4405], ["N", 0.0, 0.5, 0.4265], ["N", 0.1667, 0.8333, 0.4265], ["N", 0.0, 0.0, 0.4265], ["N", 0.1667, 0.3333, 0.4265], ["N", 0.3333, 0.6667, 0.4265], ["N", 0.3333, 0.1667, 0.4265], ["N", 0.5, 0.5, 0.4265], ["N", 0.6667, 0.8333, 0.4265], ["N", 0.5, 0.0, 0.4265], ["N", 0.6667, 0.3333, 0.4265], ["N", 0.8333, 0.6667, 0.4265], ["N", 0.8333, 0.1667, 0.4265], ["Ga", 0.0, 0.5, 0.384], ["Ga", 0.1667, 0.8333, 0.384], ["Ga", 0.0, 0.0, 0.384], ["Ga", 0.1667, 0.3333, 0.384], ["Ga", 0.3333, 0.6667, 0.384], ["Ga", 0.3333, 0.1667, 0.384], ["Ga", 0.5, 0.5, 0.384], ["Ga", 0.6667, 0.8333, 0.384], ["Ga", 0.5, 0.0, 0.384], ["Ga", 0.6667, 0.3333, 0.384], ["Ga", 0.8333, 0.6667, 0.384], ["Ga", 0.8333, 0.1667, 0.384], ["N", 0.1667, 0.6667, 0.3701], ["N", 0.3333, 1.0, 0.3701], ["N", 0.1667, 0.1667, 0.3701], ["N", 0.3333, 0.5, 0.3701], ["N", 0.5, 0.8333, 0.3701], ["N", 0.5, 0.3333, 0.3701], ["N", 0.6667, 0.6667, 0.3701], ["N", 0.8333, 1.0, 0.3701], ["N", 0.6667, 0.1667, 0.3701], ["N", 0.8333, 0.5, 0.3701], ["N", 0.0, 0.8333, 0.3701], ["N", 1.0, 0.3333, 0.3701], ["H", 0.3333, 1.0, 0.3479], ["H", 0.1667, 0.1667, 0.3479], ["H", 0.3333, 0.5, 0.3479], ["H", 0.5, 0.8333, 0.3479], ["H", 0.6667, 0.6667, 0.3479], ["H", 0.6667, 0.1667, 0.3479], ["H", 0.8333, 0.5, 0.3479], ["H", 0.0, 0.8333, 0.3479], ["H", 1.0, 0.3333, 0.3479], ["Ga", 0.0004, 0.5036, 0.0011], ["Ga", 0.167, 0.8359, 0.0026], ["Ga", 0.0034, 0.9981, 0.0004], ["Ga", 0.163, 0.3351, 0.0009], ["Ga", 0.3343, 0.6685, 0.0008], ["Ga", 0.3323, 0.1757, 0.9964], ["Ga", 0.5014, 0.5031, 0.0009], ["Ga", 0.6673, 0.8349, 0.9983], ["Ga", 0.5009, 0.0058, 0.9987], ["Ga", 0.67, 0.338, 0.9995], ["Ga", 0.8375, 0.6719, 0.0004], ["Ga", 0.8312, 0.1696, 0.0003], ["N", 0.1686, 0.6676, 0.0146], ["N", 0.3355, 0.0091, 0.0127], ["N", 0.1666, 0.1701, 0.0138], ["N", 0.3321, 0.5008, 0.0139], ["N", 0.5018, 0.8386, 0.0133], ["N", 0.5016, 0.3358, 0.013], ["N", 0.6696, 0.6707, 0.0138], ["N", 0.8346, 0.0023, 0.0121], ["N", 0.6657, 0.1694, 0.0137], ["N", 0.8338, 0.5034, 0.0143], ["N", 0.0008, 0.834, 0.0157], ["N", 0.9969, 0.3347, 0.0148], ["Ga", 0.1669, 0.6664, 0.0568], ["Ga", 0.3346, 0.0027, 0.0556], ["Ga", 0.1674, 0.1671, 0.0561], ["Ga", 0.3329, 0.4999, 0.0565], ["Ga", 0.5007, 0.8347, 0.0559], ["Ga", 0.4998, 0.3329, 0.0557], ["Ga", 0.6675, 0.6676, 0.0562], ["Ga", 0.8334, 0.0001, 0.0556], ["Ga", 0.6662, 0.167, 0.0562], ["Ga", 0.8331, 0.5004, 0.0565], ["Ga", 0.9997, 0.8331, 0.0573], ["Ga", 0.9996, 0.3334, 0.0568], ["N", 0.0, 0.5, 0.0704], ["N", 0.1667, 0.8333, 0.0704], ["N", 0.0, 0.0, 0.0704], ["N", 0.1667, 0.3333, 0.0704], ["N", 0.3333, 0.6667, 0.0704], ["N", 0.3333, 0.1667, 0.0704], ["N", 0.5, 0.5, 0.0704], ["N", 0.6667, 0.8333, 0.0704], ["N", 0.5, 0.0, 0.0704], ["N", 0.6667, 0.3333, 0.0704], ["N", 0.8333, 0.6667, 0.0704], ["N", 0.8333, 0.1667, 0.0704], ["Ga", 0.0, 0.5, 0.1129], ["Ga", 0.1667, 0.8333, 0.1129], ["Ga", 0.0, 0.0, 0.1129], ["Ga", 0.1667, 0.3333, 0.1129], ["Ga", 0.3333, 0.6667, 0.1129], ["Ga", 0.3333, 0.1667, 0.1129], ["Ga", 0.5, 0.5, 0.1129], ["Ga", 0.6667, 0.8333, 0.1129], ["Ga", 0.5, 0.0, 0.1129], ["Ga", 0.6667, 0.3333, 0.1129], ["Ga", 0.8333, 0.6667, 0.1129], ["Ga", 0.8333, 0.1667, 0.1129], ["N", 0.1667, 0.6667, 0.1268], ["N", 0.3333, 1.0, 0.1268], ["N", 0.1667, 0.1667, 0.1268], ["N", 0.3333, 0.5, 0.1268], ["N", 0.5, 0.8333, 0.1268], ["N", 0.5, 0.3333, 0.1268], ["N", 0.6667, 0.6667, 0.1268], ["N", 0.8333, 1.0, 0.1268], ["N", 0.6667, 0.1667, 0.1268], ["N", 0.8333, 0.5, 0.1268], ["N", 0.0, 0.8333, 0.1268], ["N", 1.0, 0.3333, 0.1268], ["Ga", 0.1667, 0.6667, 0.1693], ["Ga", 0.3333, 1.0, 0.1693], ["Ga", 0.1667, 0.1667, 0.1693], ["Ga", 0.3333, 0.5, 0.1693], ["Ga", 0.5, 0.8333, 0.1693], ["Ga", 0.5, 0.3333, 0.1693], ["Ga", 0.6667, 0.6667, 0.1693], ["Ga", 0.8333, 1.0, 0.1693], ["Ga", 0.6667, 0.1667, 0.1693], ["Ga", 0.8333, 0.5, 0.1693], ["Ga", 0.0, 0.8333, 0.1693], ["Ga", 1.0, 0.3333, 0.1693], ["N", 0.0, 0.5, 0.1832], ["N", 0.1667, 0.8333, 0.1832], ["N", 0.0, 0.0, 0.1832], ["N", 0.1667, 0.3333, 0.1832], ["N", 0.3333, 0.6667, 0.1832], ["N", 0.3333, 0.1667, 0.1832], ["N", 0.5, 0.5, 0.1832], ["N", 0.6667, 0.8333, 0.1832], ["N", 0.5, 0.0, 0.1832], ["N", 0.6667, 0.3333, 0.1832], ["N", 0.8333, 0.6667, 0.1832], ["N", 0.8333, 0.1667, 0.1832], ["Ga", 0.0, 0.5, 0.2258], ["Ga", 0.1667, 0.8333, 0.2258], ["Ga", 0.0, 0.0, 0.2258], ["Ga", 0.1667, 0.3333, 0.2258], ["Ga", 0.3333, 0.6667, 0.2258], ["Ga", 0.3333, 0.1667, 0.2258], ["Ga", 0.5, 0.5, 0.2258], ["Ga", 0.6667, 0.8333, 0.2258], ["Ga", 0.5, 0.0, 0.2258], ["Ga", 0.6667, 0.3333, 0.2258], ["Ga", 0.8333, 0.6667, 0.2258], ["Ga", 0.8333, 0.1667, 0.2258], ["N", 0.1667, 0.6667, 0.2397], ["N", 0.3333, 1.0, 0.2397], ["N", 0.1667, 0.1667, 0.2397], ["N", 0.3333, 0.5, 0.2397], ["N", 0.5, 0.8333, 0.2397], ["N", 0.5, 0.3333, 0.2397], ["N", 0.6667, 0.6667, 0.2397], ["N", 0.8333, 1.0, 0.2397], ["N", 0.6667, 0.1667, 0.2397], ["N", 0.8333, 0.5, 0.2397], ["N", 0.0, 0.8333, 0.2397], ["N", 1.0, 0.3333, 0.2397], ["H", 0.3333, 1.0, 0.2619], ["H", 0.1667, 0.1667, 0.2619], ["H", 0.3333, 0.5, 0.2619], ["H", 0.5, 0.8333, 0.2619], ["H", 0.6667, 0.6667, 0.2619], ["H", 0.6667, 0.1667, 0.2619], ["H", 0.8333, 0.5, 0.2619], ["H", 0.0, 0.8333, 0.2619], ["H", 1.0, 0.3333, 0.2619], ["O", 0.8985, 0.4446, 0.7126], ["O", 0.9761, 0.834, 0.7537], ["O", 0.1877, 0.1267, 0.7472], ["Sc", 0.4874, 0.6386, 0.6771], ["O", 0.8709, 0.6803, 0.9606], ["O", 0.3216, 0.6965, 0.7767], ["Ti", 0.5049, 0.3431, 0.6718], ["Sc", 0.0107, 0.0303, 0.8329], ["O", 0.0351, 0.3044, 0.6963], ["Ti", 0.5759, 0.4842, 0.7343], ["Ti", 0.1406, 0.4645, 0.6684], ["O", 0.6844, 0.3514, 0.959], ["Sc", 0.4798, 0.3838, 0.9272], ["Sc", 0.8959, 0.6116, 0.741], ["O", 0.4879, 0.1592, 0.7543], ["O", 0.9445, 0.1324, 0.8051], ["O", 0.5721, 0.7101, 0.7902], ["Sc", 0.1341, 0.1616, 0.9375], ["Ti", 0.6372, 0.2617, 0.7268], ["Ti", 0.8897, 0.1486, 0.8804], ["O", 0.3678, 0.1745, 0.6502], ["O", 0.5014, 0.9956, 0.8224], ["O", 0.245, 0.3236, 0.8034], ["Sc", 0.5025, 0.5251, 0.8083], ["O", 0.287, 0.2797, 0.9016], ["Sc", 0.3784, 0.6273, 0.8783], ["O", 0.2331, 0.8902, 0.9141], ["O", 0.3361, 0.8931, 0.7042], ["O", 0.6212, 0.7749, 0.6514], ["O", 0.9834, 0.6707, 0.9132], ["O", 0.4787, 0.9868, 0.649], ["Ti", 0.5656, 0.1218, 0.7904], ["O", 0.1937, 0.7996, 0.8141], ["Sc", 0.3001, 0.0793, 0.8958], ["O", 0.9249, 0.6868, 0.7013], ["O", 0.0868, 0.5931, 0.7501], ["O", 0.4452, 0.185, 0.808], ["O", 0.6564, 0.419, 0.7], ["O", 0.4563, 0.4515, 0.7024], ["O", 0.0047, 0.4907, 0.6512], ["O", 0.9579, 0.6436, 0.7889], ["O", 0.6823, 0.5499, 0.821], ["O", 0.3786, 0.4672, 0.8503], ["O", 0.8199, 0.1942, 0.9595], ["Ti", 0.2454, 0.2958, 0.8632], ["Ti", 0.0333, 0.4208, 0.7268], ["Sc", 0.3062, 0.0292, 0.7293], ["O", 0.2351, 0.8833, 0.7613], ["O", 0.7037, 0.4249, 0.7504], ["O", 0.7387, 0.1835, 0.7316], ["Ti", 0.8239, 0.5256, 0.9375], ["O", 0.0198, 0.313, 0.7613], ["Sc", 0.3472, 0.8425, 0.9385], ["O", 0.0988, 0.4847, 0.8117], ["O", 0.6523, 0.8136, 0.9583], ["O", 0.5055, 0.017, 0.9576], ["O", 0.1734, 0.5712, 0.886], ["O", 0.6874, 0.5027, 0.9158], ["O", 0.4976, 0.5207, 0.9611], ["O", 0.9286, 0.0039, 0.6976], ["Sc", 0.6374, 0.1814, 0.9312], ["Ti", 0.3559, 0.0007, 0.6697], ["O", 0.6638, 0.3662, 0.6492], ["O", 0.8409, 0.1422, 0.6499], ["Ti", 0.0151, 0.9952, 0.7321], ["O", 0.4673, 0.4238, 0.7687], ["O", 0.4868, 0.476, 0.6493], ["O", 0.6988, 0.6623, 0.7375], ["O", 0.4556, 0.8066, 0.9061], ["Sc", 0.3093, 0.7335, 0.7305], ["O", 0.2245, 0.1214, 0.8542], ["Ti", 0.5017, 0.6725, 0.9415], ["O", 0.1647, 0.0322, 0.8023], ["Ti", 0.0914, 0.8597, 0.7854], ["O", 0.8684, 0.9961, 0.8653], ["O", 0.9883, 0.2023, 0.9139], ["O", 0.1758, 0.8242, 0.9634], ["Ti", 0.8657, 0.6379, 0.8242], ["O", 0.1195, 0.3206, 0.9611], ["O", 0.3512, 0.6775, 0.96], ["Sc", 0.8145, 0.1263, 0.767], ["O", 0.0945, 0.9994, 0.9106], ["O", 0.3097, 0.6063, 0.6519], ["O", 0.93, 0.5708, 0.8535], ["O", 0.324, 0.2198, 0.9576], ["O", 0.4694, 0.5663, 0.9085], ["Ti", 0.0669, 0.8508, 0.9349], ["O", 0.6014, 0.9666, 0.7732], ["Sc", 0.6439, 0.8064, 0.7502], ["Ti", 0.1444, 0.6384, 0.7905], ["O", 0.7412, 0.2308, 0.7941], ["O", 0.4761, 0.7689, 0.8474], ["O", 0.1823, 0.8781, 0.6506], ["O", 0.066, 0.2578, 0.8554], ["O", 0.1347, 0.9667, 0.7048], ["Sc", 0.4802, 0.8161, 0.8043], ["O", 0.8437, 0.9761, 0.7504], ["O", 0.9415, 0.8269, 0.8238], ["O", 0.1985, 0.5535, 0.7056], ["O", 0.013, 0.018, 0.6468], ["O", 0.4882, 0.736, 0.7197], ["Ti", 0.0054, 0.5545, 0.8873], ["O", 0.8898, 0.395, 0.9106], ["O", 0.9869, 0.4873, 0.9611], ["O", 0.7069, 0.1091, 0.8897], ["O", 0.8715, 0.6777, 0.6478], ["O", 0.3825, 0.9985, 0.8692], ["O", 0.1393, 0.3137, 0.6486], ["Sc", 0.3248, 0.2215, 0.7803], ["Ti", 0.9773, 0.1423, 0.6693], ["Sc", 0.5283, 0.9476, 0.8699], ["O", 0.4624, 0.1691, 0.6987], ["Sc", 0.3178, 0.0092, 0.8301], ["O", 0.0363, 0.9832, 0.9619], ["Ti", 0.08, 0.316, 0.8], ["Sc", 0.9992, 0.8545, 0.6728], ["O", 0.4933, 0.2083, 0.9131], ["Ti", 0.9735, 0.3317, 0.9425], ["Sc", 0.843, 0.5183, 0.6743]]}, "definitions": "The barrier for holes is the channel's valence edge less the insulator's, and that for electrons is the insulator's conduction edge less the channel's. By our own rule, the glass's valence edge passes over one filled level for every 20 anions, which in oxides usually puts it 0.2 to 0.7 eV under the highest, and with nitrogen can put it further. Its conduction edge passes over up to as many empty levels that are spread over fewer than ten atoms.", "run_times": ["r²SCAN and HSE06 on the channel's crystal (4 atoms): 11 s on 16 vCPUs (Intel Xeon).", "melt, quench and vibrations of the glass with PET-MAD, 6 runs (110 atoms): 2,311 to 3,301 s each on 4 vCPUs (AMD EPYC).", "r²SCAN relaxation of the glass in the DFT code, 6 runs (110 atoms): 186 to 826 s each on 16 vCPUs (AMD EPYC, Intel Xeon).", "levels of the glass in the DFT code, once with HSE06 and twice with dielectric-dependent PBE0, 6 runs (110 atoms): 238 to 871 s each on 16 vCPUs (AMD EPYC, Intel Xeon).", "melt and quench of the insulator on the channel with PET-MAD, 10 runs (287 atoms): 750 to 1,687 s each on 16 vCPUs (AMD EPYC, Intel Xeon).", "r²SCAN relaxation of the stack in the DFT code, 10 runs (377 atoms): 358 to 1,179 s each on 16 vCPUs (AMD EPYC, Intel Xeon)."]}